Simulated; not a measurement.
{"formula": "RbNa2LiH4", "space_group": "Cmcm", "property": "band gap", "method": {"name": "HSE06, without phonons or spin–orbit coupling, but for the values that name the coupling", "program": "dft", "known_error": "In our tests on crystals other than halides to which it gave 4 to 6 eV, HSE06 missed 14 measured band gaps by 0.4 eV on average, nearly always too narrow, and 28 edges of absorption by as much, either way."}, "notes": ["HSE06's band edges were sought on its k-mesh, at points where the ground state's bands lie at or near their edges, and where its own levels pointed to a narrower gap. So a place that symmetry doesn't fix is usually taken from those bands, and is only rough.", "Coordinates of k are in the reciprocal axes of the conventional cell."], "values": {"band_gap_eV": 4.7, "gap_type": "indirect", "valence_top_at": "near k = (0.47, 0, 0)", "conduction_bottom_at": "Γ", "least_direct_gap_eV": 4.86, "least_direct_gap_at": "zone-boundary point k = (0.5, 0.5, 0)", "band_gap_with_spin_orbit_eV": 4.7}, "structure": {"cell": {"a": 3.516, "b": 12.096, "c": 11.718}, "sites": [["Rb", "4c", 0, 0.0987, 0.25], ["Na", "8f", 0, 0.3642, 0.0441], ["Li", "4c", 0, 0.8281, 0.25], ["H", "4a", 0, 0, 0], ["H", "4c", 0, 0.4014, 0.25], ["H", "8f", 0, 0.2559, 0.6188]], "relaxed_in": "r²SCAN", "starting_structure": "a calculated one from the Alexandria database"}, "ground_state": {"method": "r²SCAN", "program": "dft", "energy_above_hull_meV_per_atom": 20, "band_gap_eV": 4.21, "magnetic_order": "none"}, "notes_on_the_results": {"notes": ["Spin–orbit coupling doesn't change the gap in r²SCAN on this structure, and so is taken not to change HSE06's."]}, "run_times": {"this_property": ["HSE06 single point with band energies (16 atoms, 24 k-points, bands at 6 k-points): 13 s on 16 vCPUs (Intel Xeon).", "r²SCAN+SOC single point with band energies (16 atoms, 48 k-points, with a search for the band edges over many further k-points): 9 s on 16 vCPUs (Intel Xeon).", "Together these used 5.9 vCPU-minutes.", "Of these, the runs added for a study of the band edges with spin–orbit coupling (methods run: r²SCAN+SOC) used 2.4 vCPU-minutes.", "A calculation may also rest on runs that weren't added for it."]}}